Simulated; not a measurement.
{"layers_of": "Si", "formula": "Si", "series": "Only the coverage changes.", "face": "θ-CuAl₂(001)", "about": "Part of a network of reactions for the thermal atomic layer deposition of CuAl2 on itself. The slab was cut from the crystal at rev-vdW-DF2's lattice (a = 6.044, c = 4.870 Å), and is 7.1 Å thick, with its lowest 55% of atoms held and Al outermost. In rev-vdW-DF2 it had the lowest surface energy of 29 endings of 9 low-index faces that aren't polar, each in its smallest cell, at chemical potentials midway between those of the film's equilibria with its two neighbouring solids. In rev-vdW-DF2's tests of this slab with Cl, CO and an adatom, a finer k-mesh than the energies' moved an energy of adsorption by up to 0.07 eV (5.8%), a wider cell (where the site was the same) by 0.02 eV (1.8%), and more held layers by 0.10 eV (8.0%), where the percentages are of those energies' mean size. The film is taken to be this form of the crystal, though it may grow in another, or be amorphous.", "method": "Plane-wave PAW DFT in our DFT code. rev-vdW-DF2 made the structures and vibrations, from starts that learned potentials proposed, and r²SCAN+rVV10, optB88-vdW and RPBE are single points on those structures. optB88-vdW is close kin to rev-vdW-DF2, so their agreement shows little. RPBE has no dispersion, so it binds large fragments too weakly, to the slab and to each other. A star marks what is adsorbed. Energies are electronic, with no zero-point energy unless they say so. PET-MAD ran with D3 dispersion. The slab is Al64Cu24, with its lowest 48 atoms held, in a cell of 1.46 nm² by 22.5 Å, with a dipole correction. Its k-mesh is 3×3 for structures and 3×3 for energies, which are extrapolated from a Gaussian smearing of 0.2 eV. Each energy had a search for lower electronic states. rev-vdW-DF2's also tested for a magnet, and the other methods have spin only where it found one. Each layer is the lowest that was found with every copy whole and touching the slab, and with no atom of the slab over about 1.8 Å from its site. It has to repeat with the cell, so an order that doesn't fit is missed. Copies may not come within bonding distance, of about 1.25 single bonds, except by metal, Si or B atoms, or as bare P. Nothing here tests a layer against breaking up, or against a compound of the film.", "known_errors": ["Against 9 binding energies of H, O and small molecules on Ru, Rh and Ir, derived from measurements, the mean absolute error was 0.33 eV (29% of the mean size) in rev-vdW-DF2, 0.49 (43%) in r²SCAN+rVV10, 0.33 (29%) in optB88-vdW and 0.29 (25%) in RPBE. In rev-vdW-DF2, all of them were too strong. RPBE's error is mostly that of NH₃ and two alkanes, which it binds too weakly or not at all. In rev-vdW-DF2, 7 differences between them of over 0.2 eV (0.61 on average) were 25% off, and 100% had the right sign. So rev-vdW-DF2 missed our pass mark (0.2 eV and 25%, with differences under 50% off and 85% right in sign). Trends between faces are barely tested. No measured case had a halogen, a precursor or a large ligand, or was on Mo or a compound.", "Against the 7 densest layers seen in vacuum on Ru and Rh, the mean absolute error was 0.10 of a layer (17% of the mean size) in rev-vdW-DF2, 0.14 (23%) in r²SCAN+rVV10, 0.10 (17%) in optB88-vdW and 0.08 (14%) in RPBE. Ours end where one more molecule binds by under 30 kT, partly at assumed temperatures, and Cl's and Br's were 56% and 31% too dense in rev-vdW-DF2, though slow sticking may limit the measured ones. Against 2 measured falls of binding with coverage on Ru, the mean absolute error was 0.18 eV (41% of the mean size) in rev-vdW-DF2, 0.15 (34%) in r²SCAN+rVV10, 0.18 (40%) in optB88-vdW and 0.07 (16%) in RPBE. So rev-vdW-DF2 met our pass mark (20% in the layers, and 0.2 eV and 50% in the falls). No measured case was of a large ligand, or on Mo or a compound.", "For 42 random fragments and faces, a search twice as long from another seed differed by 0.010 eV a copy on average over 216 counts (4% of their mean change with coverage), and 0.24 at worst, where no atom of the slab had moved by over 0.8 Å. Where one had, it was 0.037 eV a copy on average over 69 counts (11% of their mean change with coverage), and 0.23 at worst.", "In 54 random cases with no spin in the narrower cells, VASP's r²SCAN+rVV10 gave the changes in a copy's mean energy with coverage within 0.011 eV of this program's on average (2.4% of their mean size), and 0.05 eV at worst."], "search": "At each count the learned potential PET-MAD began 64 to 96 relaxations, of ordered and random arrangements and of changes to the lowest. Another learned potential also ranked the lowest, with short anneals. DFT relaxed up to 4 of each count, and a lower one may exist.", "reaction": "SiH4(g) → Si* + 2 H2(g)", "how_to_read": "A further copy's energy is the mean for those added since the row before. Structures have z from the clean slab's highest atom. Only the last listed copy vibrates, with everything else still, and it needn't be a typical one.", "clean_face_in_rev-vdW-DF2": {"sides_Å": [[12.09, 0.0], [0.0, 12.09]], "repeats_of_its_smallest_cell": 4, "work_function_eV": 4.06, "highest_atoms_Å": "Al 0.95 2.08 -2.29; Al 0.95 8.12 -2.29; Al 6.99 2.08 -2.29; Al 6.99 8.12 -2.29; Al 2.08 5.10 -2.29; Al 2.08 11.14 -2.29; Al 8.12 5.10 -2.29; Al 8.12 11.14 -2.29; Al 3.97 0.94 -2.29; Al 3.97 6.99 -2.29; Al 10.01 0.95 -2.29; Al 10.01 6.99 -2.29; Al 5.10 3.97 -2.29; Al 5.10 10.01 -2.29; Al 11.14 3.97 -2.29; Al 11.14 10.01 -2.29; Cu 3.02 3.02 -0.98; Cu 3.02 9.07 -0.98; Cu 9.07 3.02 -0.98; Cu 9.07 9.07 -0.98; Cu 0.00 0.00 -0.98; Cu 0.00 6.04 -0.98; Cu 6.05 0.00 -0.98; Cu 6.04 6.05 -0.98; Al 3.95 5.12 0.00; Al 3.95 11.16 0.00; Al 9.99 5.12 0.00; Al 9.99 11.16 0.00; Al 5.12 2.09 0.00; Al 5.12 8.14 0.00; Al 11.16 2.09 0.00; Al 11.16 8.14 0.00; Al 0.93 3.95 0.00; Al 0.92 9.99 0.00; Al 6.97 3.95 0.00; Al 6.97 9.99 0.00; Al 2.10 0.93 0.00; Al 2.10 6.97 0.00; Al 8.14 0.93 0.00; Al 8.14 6.97 0.00"}, "layers": [{"copies": 1, "per_nm²": 0.7, "each_further_copy_eV": {"rev-vdW-DF2": -0.45, "r²SCAN+rVV10": -0.39, "optB88-vdW": -0.36, "RPBE": -0.34, "range": "0.11 eV, 29% of their mean size (0.09 eV without RPBE)", "signs": "agree"}, "in_rev-vdW-DF2": {"copies_by_their_bonds": {"Si to 4 Al and 1 Cu": 1}, "bonds_to_the_slab_Å": {"Si–Al": "2.57", "Si–Cu": "2.47"}, "mean_bader_charge_e": -1.31, "work_function_eV": 4.21, "largest_move_of_a_slab_atom_Å": 0.18, "the_last_copy's_wavenumbers_cm-1": "210 210 253", "structure_Å": "Si 9.07 9.07 1.37"}}, {"copies": 4, "per_nm²": 2.7, "each_further_copy_eV": {"rev-vdW-DF2": -0.33, "r²SCAN+rVV10": -0.3, "optB88-vdW": -0.22, "RPBE": -0.19, "range": "0.14 eV, 54% of their mean size (0.11 eV without RPBE)", "signs": "agree"}, "mean_of_all_copies_eV": {"rev-vdW-DF2": -0.36, "r²SCAN+rVV10": -0.32, "optB88-vdW": -0.26, "RPBE": -0.23}, "in_rev-vdW-DF2": {"copies_by_their_bonds": {"Si to 4 Al and 1 Cu": 4}, "bonds_to_the_slab_Å": {"Si–Al": "2.58", "Si–Cu": "2.44 to 2.45"}, "to_the_nearest_other_copy_Å": "6.04", "mean_bader_charge_e": -1.23, "work_function_eV": 4.58, "largest_move_of_a_slab_atom_Å": 0.13, "the_last_copy's_wavenumbers_cm-1": "204 205 258", "structure_Å": "Si 9.07 3.02 1.34; Si 3.03 9.07 1.33; Si 9.07 9.07 1.33; Si 3.02 3.02 1.33"}}, {"copies": 8, "per_nm²": 5.5, "each_further_copy_eV": {"rev-vdW-DF2": -0.04, "r²SCAN+rVV10": 0.06, "optB88-vdW": 0.06, "RPBE": 0.17, "range": "0.21 eV, of values near zero (0.10 eV without RPBE)", "signs": "differ"}, "mean_of_all_copies_eV": {"rev-vdW-DF2": -0.2, "r²SCAN+rVV10": -0.13, "optB88-vdW": -0.1, "RPBE": -0.03}, "in_rev-vdW-DF2": {"copies_by_their_bonds": {"Si to 4 Al and 1 Cu": 8}, "bonds_to_the_slab_Å": {"Si–Al": "2.58", "Si–Cu": "2.46"}, "to_the_nearest_other_copy_Å": "4.27", "mean_bader_charge_e": -1.16, "work_function_eV": 4.85, "largest_move_of_a_slab_atom_Å": 0.22, "the_last_copy's_wavenumbers_cm-1": "210 210 250", "structure_Å": "Si 9.07 3.02 1.41; Si 3.02 9.07 1.41; Si 9.07 9.07 1.41; Si 3.02 3.02 1.41; Si 6.04 12.09 1.41; Si 6.04 6.04 1.41; Si 12.09 0.00 1.41; Si 0.00 6.05 1.41"}}, {"copies": 12, "per_nm²": 8.2, "each_further_copy_eV": {"rev-vdW-DF2": 0.18, "r²SCAN+rVV10": 0.25, "optB88-vdW": 0.3, "RPBE": 0.37, "range": "0.19 eV, 69% of their mean size (0.12 eV without RPBE)", "signs": "agree"}, "mean_of_all_copies_eV": {"rev-vdW-DF2": -0.07, "r²SCAN+rVV10": -0.01, "optB88-vdW": 0.04, "RPBE": 0.1}, "in_rev-vdW-DF2": {"copies_by_their_bonds": {"Si to 4 Al and 1 Cu": 8, "Si to 1 Al": 2, "Si to 2 Al": 2}, "bonds_to_the_slab_Å": {"Si–Al": "2.45 to 2.95", "Si–Cu": "2.47 to 2.52"}, "to_the_nearest_other_copy_Å": "2.43 to 4.15", "contacts_of_bonding_length_between_copies": {"Si–Si": 10}, "work_function_eV": 4.7, "largest_move_of_a_slab_atom_Å": 0.37, "the_last_copy_is_bonded": "Si to 4 Al and 1 Cu", "the_last_copy's_wavenumbers_cm-1": "217 225 244", "structure_Å": "Si 3.15 2.90 1.49; Si 9.27 3.09 1.48; Si 3.00 8.78 1.48; Si 1.27 1.85 2.68; Si 4.14 4.79 2.73; Si 6.01 5.87 1.51; Si 0.14 0.02 1.47; Si 11.68 3.54 1.99; Si 2.48 6.41 2.01; Si 0.13 5.92 1.47; Si 6.16 -0.08 1.48; Si 9.13 9.10 1.46"}}, {"copies": 16, "per_nm²": 10.9, "mean_of_all_copies_eV": {"rev-vdW-DF2": 0.0, "r²SCAN+rVV10": 0.06, "optB88-vdW": 0.11, "RPBE": 0.19}, "in_rev-vdW-DF2": {"copies_by_their_bonds": {"Si to 2 Al": 6, "Si to 4 Al and 1 Cu": 6, "Si to 3 Al": 2, "Si to 1 Al": 1, "Si to 2 Al and 1 Cu": 1}, "bonds_to_the_slab_Å": {"Si–Al": "2.48 to 3.02", "Si–Cu": "2.47 to 2.78"}, "to_the_nearest_other_copy_Å": "2.31 to 2.53", "contacts_of_bonding_length_between_copies": {"Si–Si": 17}, "mean_bader_charge_e": -0.59, "work_function_eV": 4.69, "largest_move_of_a_slab_atom_Å": 0.9, "the_last_copy_is_bonded": "Si to 2 Al", "the_last_copy's_wavenumbers_cm-1": "196 238 262", "structure_Å": "Si 2.65 6.24 2.05; Si 11.69 3.20 2.22; Si 0.24 8.98 2.15; Si 9.35 3.11 1.53; Si 8.65 5.45 2.14; Si 2.65 8.74 1.60; Si 3.33 2.99 1.50; Si 4.47 4.79 2.73; Si 0.62 1.09 2.06; Si 8.75 9.17 1.46; Si 6.29 5.87 1.53; Si -0.52 11.21 1.67; Si 9.24 11.44 2.23; Si 6.34 9.30 2.11; Si 6.02 11.73 1.50; Si 2.94 0.72 2.30"}}, {"copies": 20, "per_nm²": 13.7, "mean_of_all_copies_eV": {"rev-vdW-DF2": 0.02, "r²SCAN+rVV10": 0.1, "optB88-vdW": 0.13, "RPBE": 0.22}, "in_rev-vdW-DF2": {"copies_by_their_bonds": {"Si to 2 Al": 8, "Si to 1 Al": 6, "Si to 4 Al and 1 Cu": 6}, "bonds_to_the_slab_Å": {"Si–Al": "2.48 to 3.03", "Si–Cu": "2.54 to 2.60"}, "to_the_nearest_other_copy_Å": "2.38 to 2.45", "contacts_of_bonding_length_between_copies": {"Si–Si": 28}, "mean_bader_charge_e": -0.4, "work_function_eV": 4.66, "largest_move_of_a_slab_atom_Å": 0.51, "the_last_copy_is_bonded": "Si to 2 Al", "the_last_copy's_wavenumbers_cm-1": "199 238 343", "structure_Å": "Si 5.02 4.60 2.83; Si 5.02 10.65 2.83; Si 9.83 10.47 3.03; Si 9.82 4.43 3.03; Si 6.33 0.18 1.55; Si 6.33 6.23 1.55; Si 8.83 2.72 1.61; Si 8.83 8.76 1.61; Si 6.41 2.74 2.05; Si 6.41 8.79 2.05; Si -0.03 11.07 2.47; Si 12.06 5.02 2.47; Si 1.42 3.24 3.10; Si 1.42 9.28 3.10; Si 3.32 3.33 1.62; Si 3.32 9.37 1.62; Si 0.34 7.38 2.06; Si 12.43 13.43 2.06; Si 8.71 6.34 2.08; Si 8.71 0.30 2.08"}}, {"copies": 24, "per_nm²": 16.4, "each_further_copy_eV": {"rev-vdW-DF2": 0.14, "r²SCAN+rVV10": 0.2, "optB88-vdW": 0.33, "RPBE": 0.4, "range": "0.26 eV, 97% of their mean size (0.19 eV without RPBE)", "signs": "agree"}, "mean_of_all_copies_eV": {"rev-vdW-DF2": 0.04, "r²SCAN+rVV10": 0.12, "optB88-vdW": 0.16, "RPBE": 0.25}, "in_rev-vdW-DF2": {"copies_by_their_bonds": {"Si to 1 Al": 10, "Si to 4 Al and 1 Cu": 6, "Si to 2 Al": 6, "Si to 3 Al": 2}, "bonds_to_the_slab_Å": {"Si–Al": "2.49 to 3.05", "Si–Cu": "2.42 to 2.62"}, "to_the_nearest_other_copy_Å": "2.30 to 2.48", "contacts_of_bonding_length_between_copies": {"Si–Si": 39}, "mean_bader_charge_e": -0.33, "work_function_eV": 4.6, "largest_move_of_a_slab_atom_Å": 0.61, "the_last_copy_is_bonded": "Si to 1 Al", "the_last_copy's_wavenumbers_cm-1": "179 257 306", "structure_Å": "Si 12.03 12.10 1.62; Si 3.06 0.18 2.76; Si 3.29 3.33 1.54; Si 1.37 10.35 2.68; Si 0.31 4.15 2.34; Si 4.90 1.89 2.64; Si 8.96 2.57 1.64; Si 10.20 3.95 3.09; Si 10.25 10.81 2.78; Si 8.55 0.27 2.08; Si 4.88 10.62 2.62; Si 3.17 9.22 1.52; Si 12.42 8.17 2.37; Si 3.49 5.79 2.11; Si 1.38 6.14 3.15; Si 6.22 0.14 1.48; Si 6.82 3.26 2.42; Si 9.28 5.98 2.39; Si 8.72 9.05 1.47; Si 6.99 5.55 2.37; Si 5.32 6.94 3.18; Si 6.43 8.85 2.17; Si 1.41 1.99 2.47; Si 10.16 8.06 3.09"}}, {"copies": 26, "per_nm²": 17.8, "each_further_copy_eV": {"rev-vdW-DF2": 0.78, "r²SCAN+rVV10": 0.94, "optB88-vdW": 1.07, "RPBE": 1.04, "range": "0.29 eV, 30% of their mean size (0.29 eV without RPBE)", "signs": "agree"}, "mean_of_all_copies_eV": {"rev-vdW-DF2": 0.1, "r²SCAN+rVV10": 0.18, "optB88-vdW": 0.23, "RPBE": 0.31}, "in_rev-vdW-DF2": {"copies_by_their_bonds": {"Si to 1 Al": 12, "Si to 4 Al and 1 Cu": 6, "Si to 3 Al": 4, "Si to 2 Al": 2, "Si to 3 Al and 1 Cu": 2}, "bonds_to_the_slab_Å": {"Si–Al": "2.46 to 3.02", "Si–Cu": "2.45 to 2.56"}, "to_the_nearest_other_copy_Å": "2.35 to 2.45", "contacts_of_bonding_length_between_copies": {"Si–Si": 44}, "mean_bader_charge_e": -0.3, "work_function_eV": 4.6, "largest_move_of_a_slab_atom_Å": 0.62, "the_last_copy_is_bonded": "Si to 1 Al", "the_last_copy's_wavenumbers_cm-1": "181 224 285", "structure_Å": "Si 11.39 3.06 2.30; Si 11.39 9.11 2.30; Si 9.72 10.62 2.96; Si 3.90 0.49 2.68; Si 2.92 9.26 1.52; Si 2.92 3.21 1.52; Si 1.27 4.30 2.88; Si 7.77 1.48 2.55; Si 4.86 10.44 2.48; Si 8.25 9.60 1.41; Si 1.76 7.53 2.86; Si 8.25 3.55 1.41; Si 9.72 4.58 2.96; Si 5.53 2.15 3.06; Si 6.74 11.58 1.43; Si 10.16 6.90 2.27; Si 0.30 6.13 1.57; Si 4.86 4.39 2.48; Si 7.77 7.52 2.55; Si 5.53 8.19 3.06; Si 3.90 6.54 2.68; Si 6.74 5.53 1.43; Si 10.16 0.85 2.27; Si 1.27 10.35 2.88; Si 0.29 0.09 1.57; Si 1.76 1.49 2.86"}}, {"copies": 28, "per_nm²": 19.2, "each_further_copy_eV": {"rev-vdW-DF2": 0.79, "r²SCAN+rVV10": 0.81, "optB88-vdW": 1.22, "RPBE": 0.85, "range": "0.43 eV, 47% of their mean size (0.43 eV without RPBE)", "signs": "agree"}, "mean_of_all_copies_eV": {"rev-vdW-DF2": 0.15, "r²SCAN+rVV10": 0.23, "optB88-vdW": 0.3, "RPBE": 0.35}, "in_rev-vdW-DF2": {"copies_by_their_bonds": {"Si to 1 Al": 16, "Si to 4 Al and 1 Cu": 8, "Si to 2 Al": 4}, "bonds_to_the_slab_Å": {"Si–Al": "2.63 to 2.89", "Si–Cu": "2.40"}, "to_the_nearest_other_copy_Å": "2.46 to 2.52", "contacts_of_bonding_length_between_copies": {"Si–Si": 64}, "work_function_eV": 4.43, "largest_move_of_a_slab_atom_Å": 0.1, "the_last_copy_is_bonded": "Si to 4 Al and 1 Cu", "the_last_copy's_wavenumbers_cm-1": "235 245 285", "structure_Å": "Si 6.05 9.06 2.67; Si 9.06 9.06 1.41; Si 10.35 7.33 2.71; Si 7.78 4.76 2.70; Si 7.79 10.80 2.71; Si 4.30 7.34 2.70; Si 10.31 4.79 2.67; Si 4.26 4.80 2.67; Si 10.31 10.85 2.66; Si 9.07 3.02 1.41; Si 12.08 9.07 2.67; Si -0.01 6.05 1.41; Si 6.04 3.02 2.67; Si 4.28 10.85 2.67; Si 6.06 12.09 1.41; Si 3.02 9.08 1.41; Si 1.77 7.29 2.67; Si 7.82 1.25 2.67; Si 0.00 3.02 2.67; Si 3.02 3.03 1.40; Si 1.73 4.77 2.71; Si 10.36 1.28 2.70; Si 12.10 12.09 1.41; Si 1.74 10.80 2.72; Si 4.31 1.28 2.70; Si 1.78 1.25 2.67; Si 7.82 7.28 2.67; Si 6.03 6.04 1.41"}}], "denser_layers": "With 29 copies PET-MAD's relaxations left no such layer: a copy rose out of contact with the slab (32 starts). DFT didn't try that count. So the last row is where the search ended, and a real layer may saturate before or after it.", "lower_structures": ["In rev-vdW-DF2, with 24 in the cell, a start in which a copy rose out of contact with the slab ended 0.27 eV a cell lower, so that layer is at best metastable.", "In rev-vdW-DF2, with 26 in the cell, a start in which a copy rose out of contact with the slab ended 1.11 eV a cell lower, so that layer is at best metastable."], "whether_the_methods_agree_on_further_copies": {"margin_eV": 0.05, "on_each_member's_sign": {"agree": 6, "disagree": 0, "too_close_to_tell": 1}, "on_each_pair's_order": {"agree": 19, "disagree": 1, "too_close_to_tell": 1}}, "doubts": ["Some of these results are doubtful; see the notes after them."], "notes_on_the_results": {"doubts": ["With 16 in the cell, atoms of the slab move by up to 0.9 Å, which the listed structures don't show. So those energies include a lifting of atoms or a rebuilding of the face, which wasn't searched for itself. They can lie several eV a cell above the lowest, so no further copy's energy is listed between such a row and the next."]}, "run_times": ["a search for a fragment's layers with the learned potential PET-MAD (120 atoms): 2,517 s on 16 vCPUs (AMD EPYC).", "anneals by molecular dynamics, and relaxations with a learned potential, and not DFT, 9 runs (89 to 116 atoms): 93 to 157 s each on one shared H100.", "relaxations with a learned potential, and not DFT, 9 runs (89 to 116 atoms): 1 to 3 s each on one shared H100.", "rev-vdW-DF2 relaxation of a slab in our DFT code, 32 runs (88 to 116 atoms): 45 to 496 s each on 16 vCPUs (AMD EPYC).", "rev-vdW-DF2 single point on a slab in our DFT code, with a search for lower electronic states, 11 runs (88 to 116 atoms): 23 to 321 s each on 16 vCPUs (AMD EPYC).", "r²SCAN+rVV10 single point on a slab in our DFT code, with a search for lower electronic states, 10 runs (88 to 116 atoms): 96 to 189 s each on 16 vCPUs (AMD EPYC).", "optB88-vdW single point on a slab in our DFT code, with a search for lower electronic states, 10 runs (88 to 116 atoms): 29 to 54 s each on 16 vCPUs (AMD EPYC).", "RPBE single point on a slab in our DFT code, with a search for lower electronic states, 10 runs (88 to 116 atoms): 28 to 49 s each on 16 vCPUs (AMD EPYC).", "rev-vdW-DF2 force constants of an adsorbate by finite differences in our DFT code, 9 runs (89 to 116 atoms): 109 to 180 s each on 16 vCPUs (AMD EPYC)."]}